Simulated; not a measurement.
{"formula": "BaSiAs2", "space_group": "I-42d", "property": "band gap", "method": {"name": "HSE06, without phonons or spin–orbit coupling, but for the values that name the coupling", "program": "dft", "known_error": "In our tests on 150 semiconductors to which it gave 1 to 4 eV, HSE06 missed the measured gap by 0.3 eV on average, and was up to about 1 eV too narrow in ionic ones."}, "structure": {"cell": {"a": 7.331, "c": 7.954}, "sites": [["Ba", "4a", 0, 0, 0], ["Si", "4b", 0, 0, 0.5], ["As", "8d", 0.3483, 0.25, 0.125]], "relaxed_in": "r²SCAN+rVV10", "starting_structure": "a calculated one from the Alexandria database"}, "values": {"band_gap_eV": 1.09, "gap_type": "direct", "valence_top_at": "Γ", "conduction_bottom_at": "Γ", "least_direct_gap_eV": 1.09, "band_gap_with_spin_orbit_eV": 1.08}, "ground_state": {"method": "r²SCAN+rVV10", "program": "dft", "energy_above_hull_meV_per_atom": 23, "band_gap_eV": 0.77, "magnetic_order": "none"}, "notes_on_the_results": {"notes": ["The gap with spin–orbit coupling is HSE06's, less the 0.01 eV that the coupling takes from the gap in r²SCAN on this structure.", "The remaining notes are on the crystal's structure and ground state.", "The crystal lies 23 meV per atom above another structure of this formula, one from Alexandria in space group C2/c."]}, "run_times": {"this_property": ["HSE06 single point with band energies (8 atoms, 4×4×4 k-mesh, bands at 2 k-points): 21 s on 16 vCPUs (AMD EPYC).", "r²SCAN single point, 2 runs (8 atoms): 8 s (75 k-points) and 10 s (192 k-points) on 4 vCPUs (AMD EPYC).", "r²SCAN single point with band energies, 2 runs (8 atoms, 5×5×5 k-mesh): 8 s (bands at 3 k-points) and 15 s (bands at 59 k-points) on 4 vCPUs (AMD EPYC).", "r²SCAN+SOC single point with band energies (8 atoms, 4×4×4 k-mesh, with a search for the band edges over many further k-points): 20 s on 16 vCPUs (AMD EPYC).", "Together these used 14 vCPU-minutes.", "Of these, the runs added for a study of the band edges with spin–orbit coupling (methods run: r²SCAN, r²SCAN+SOC) used 8.1 vCPU-minutes.", "A calculation may also rest on runs that weren't added for it."]}}